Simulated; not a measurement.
{"step": "CH3OH* → CH3O* + H*", "covered_by": "Cl*, 6 in the cell, or 6.0 a nm²", "face": "Rh(111)", "about": "Part of a network of reactions for the thermal atomic layer deposition of Rh on itself. The slab was cut from the crystal at rev-vdW-DF2's lattice (a = 3.811 Å), and is 6.6 Å thick, with its lowest 50% of atoms held. In rev-vdW-DF2's tests of this slab with Cl, CO and an adatom, a finer k-mesh than the energies' moved an energy of adsorption by up to 0.01 eV (0.6%), a wider cell (where the site was the same) by 0.04 eV (2.1%), and more held layers by 0.06 eV (3.0%), where the percentages are of those energies' mean size. The clean slab has no moment in rev-vdW-DF2, but r²SCAN+rVV10 has a magnetic state that is 3 meV an atom lower, which isn't used.", "method": "Plane-wave PAW DFT in our DFT code. rev-vdW-DF2 made the structures and vibrations, from starts that learned potentials proposed, and r²SCAN+rVV10, optB88-vdW and RPBE are single points on those structures. optB88-vdW is close kin to rev-vdW-DF2, so their agreement shows little. RPBE has no dispersion, so it binds large fragments too weakly, to the slab and to each other. A star marks what is adsorbed. Energies are electronic, with no zero-point energy unless they say so. PET-MAD ran with D3 dispersion. The slab is Rh64, with its lowest 32 atoms held, in a cell of 1.01 nm² by 25 Å, with a dipole correction. Its k-mesh is 2×2 shifted for structures and 3×3 shifted for energies, which are extrapolated from a Gaussian smearing of 0.2 eV. Each energy had a search for lower electronic states. rev-vdW-DF2's also tested for a magnet, and the other methods have spin only where it found one. In a bond or a structure the slab's atoms are marked (s) and the layer's (l), and z is from the slab's highest atom under the layer alone. Atoms count as bonded within 1.22 times the sum of their covalent radii plus 0.1 Å, and hollows of different stacking aren't told apart. Wavenumbers are with the slab held still, so by the reduced mass the stretch of a bond to one of its atoms is too low, by up to about half where that atom is much the lighter. The layer is held still too, so the stretch of a heavy atom's bond to one of its light atoms can be several times too low. The layer's copies are spectators, and whatever the equation names is added to them. Every structure has that same count, which stay whole on the slab but are arranged anew, and its energy is taken against the layer alone, as its own search arranged it, which needn't be the lowest way. What is added can squeeze the spectators into the rest of a small cell, which can cost more than on a wide face at this coverage. Only a metal atom that is added, bare or in a complex, may bond to spectators, and not if one of its ligands is their like. Any other bond to one counts as another species, and so as another step. Whether such a layer would form, or last at a process's temperature, isn't tested here. Each reactant and product is at its lowest found, in a cell of its own with the whole layer.", "the_layer_alone_in_rev-vdW-DF2": {"copies_by_their_bonds": {"Cl to 3 Rh": 4, "Cl to 2 Rh": 2}}, "search": "The learned potential PET-MAD began 18 scans and 40 guesses with the bonds half made, tried tops in 64 further arrangements of the spectators, and refined the lowest. DFT tried 3 of its lowest paths, and a lower one may exist. Moves between sites, of the spectators too, are taken to be faster than the step.", "known_errors": ["Against 15 barriers of small molecules on Ru, Rh, Ir and NiAl, derived from measurements (three are those of functionals that match molecular beams, one of them RPBE), the mean absolute error was 0.41 eV (46% of the mean size) in rev-vdW-DF2, 0.50 (55%) in r²SCAN+rVV10, 0.35 (39%) in optB88-vdW and 0.16 (18%) in RPBE. On average rev-vdW-DF2 put the 7 from the gas 0.56 eV (77%) too low, the 5 splittings on the surface 0.29 eV (31%) too low and the 3 recombinations 0.28 eV (22%) too high. In rev-vdW-DF2, 29 differences between them of over 0.2 eV (0.87 on average) were 58% off, and 86% had the right sign. So rev-vdW-DF2 missed our pass mark (0.2 eV and 25%, with differences under 50% off and 85% right in sign). RPBE met it. Trends between faces are barely tested. No measured case had a halogen, a precursor or a large ligand, or was on Mo or a silicide.", "That check is of clean faces. Among spectators only two values were checked, water's binding among O on Ru and CO's barrier to burning among O on Rh (with 0.44 of a layer, against the measured 0.5), and the mean absolute error was 0.18 eV (20% of the mean size) in rev-vdW-DF2, 0.33 (37%) in r²SCAN+rVV10, 0.18 (21%) in optB88-vdW and 0.27 (30%) in RPBE. These are too few for a pass.", "A lower arrangement may exist. A fragment that is no step's reactant has seldom had such a start.", "Of 161 random states and tops on covered faces, a search twice as long from another seed found one lower by over 0.1 eV for 29 (18%), by 1.12 eV at most, and only a higher one for 25. It found one for 1 of the 2 that had none.", "In 14 random cases with no spin in the narrower cells, VASP's r²SCAN+rVV10 gave the saddles' heights over their two ends within 0.008 eV of this program's on average (1.0% of their mean size), and 0.04 eV at worst."], "outcome": "The top is a saddle that was converged on DFT's forces, with a negative curvature along its mode. DFT relaxations from its two sides gave the structures before and after it. Those could stop at 0.05 eV/Å, so either may be a shelf and no true minimum.", "top_above_the_reactants_eV": {"covered": {"rev-vdW-DF2": 1.06, "r²SCAN+rVV10": 1.17, "optB88-vdW": 1.13, "RPBE": 1.19, "range": "0.13 eV, 11% of their mean size (0.11 eV without RPBE)"}, "clean": {"rev-vdW-DF2": 0.81, "r²SCAN+rVV10": 0.86, "optB88-vdW": 0.85, "RPBE": 0.93}}, "top_above_the_free_molecule_eV": {"covered": {"rev-vdW-DF2": 0.31, "r²SCAN+rVV10": 0.21, "optB88-vdW": 0.28, "RPBE": 1.19, "range": "0.98 eV, 197% of their mean size (0.10 eV without RPBE)", "signs": "agree"}, "clean": {"rev-vdW-DF2": 0.15, "r²SCAN+rVV10": 0.03, "optB88-vdW": 0.15, "RPBE": 0.91}}, "top_above_the_products_eV": {"covered": {"rev-vdW-DF2": 0.56, "r²SCAN+rVV10": 0.68, "optB88-vdW": 0.58, "RPBE": 0.49, "range": "0.19 eV, 33% of their mean size (0.12 eV without RPBE)"}, "clean": {"rev-vdW-DF2": 1.01, "r²SCAN+rVV10": 1.15, "optB88-vdW": 1.0, "RPBE": 0.89}}, "reaction_energy_eV": {"covered": {"rev-vdW-DF2": 0.5, "r²SCAN+rVV10": 0.48, "optB88-vdW": 0.55, "RPBE": 0.7, "range": "0.22 eV, 39% of their mean size (0.07 eV without RPBE)", "signs": "agree"}, "clean": {"rev-vdW-DF2": -0.2, "r²SCAN+rVV10": -0.3, "optB88-vdW": -0.15, "RPBE": 0.04}}, "rise_of_the_top_from_the_clean_face_eV": {"rev-vdW-DF2": 0.15, "r²SCAN+rVV10": 0.18, "optB88-vdW": 0.13, "RPBE": 0.29, "range": "0.16 eV, 85% of their mean size (0.05 eV without RPBE)", "signs": "agree"}, "rates": {"about": "By transition-state theory, at kT/h over the highest in free energy of the top and the two sides, with no tunnelling, diffusion or count of equivalent paths. Where two fragments meet, a constant is per site, and is to be multiplied by both coverages. The adsorbate's atoms vibrate harmonically on a rigid slab, with imaginary modes and those under 50 cm⁻¹ raised to that, which understates the entropy of what is loosely bound. They leave out the layer's own vibrations and the entropy of its arrangements.", "°C": [200, 300, 400], "forward": {"rev-vdW-DF2_zero_point_change_to_the_top_eV": -0.24, "rev-vdW-DF2_prefactor_over_the_top_at_300_°C_per_s": "5.9e+12", "log10_rate_constant_per_s": {"rev-vdW-DF2": [3.9, 5.5, 6.6], "r²SCAN+rVV10": [2.8, 4.6, 5.9], "optB88-vdW": [3.2, 4.9, 6.1], "RPBE": [2.5, 4.4, 5.7], "range": [1.4, 1.1, 0.9], "range_without_RPBE": [1.1, 0.9, 0.7]}}, "backward": {"rev-vdW-DF2_zero_point_change_to_the_top_eV": -0.09, "rev-vdW-DF2_prefactor_over_the_top_at_300_°C_per_s": "1.6e+13", "log10_rate_constant_per_s": {"rev-vdW-DF2": [8.1, 9.1, 9.8], "r²SCAN+rVV10": [6.8, 8.0, 8.8], "optB88-vdW": [7.9, 8.9, 9.6], "RPBE": [8.9, 9.7, 10.3], "range": [2.1, 1.7, 1.5], "range_without_RPBE": [1.3, 1.1, 1.0]}}, "from_the_gas": {"about": "Of an ideal gas that is trapped at every collision, and then either leaves or takes this step, on 15 sites a nm². It assumes a free way to where the path begins, which may be a ready hole in the layer, so the real chance may be orders of magnitude lower.", "collisions_per_site_and_s_at_10_Pa": [14000.0, 13000.0, 12000.0], "log10_chance_per_collision_if_the_way_in_is_free": {"rev-vdW-DF2": [-5.5, -5.1, -4.8], "r²SCAN+rVV10": [-4.5, -4.3, -4.1], "optB88-vdW": [-5.2, -4.9, -4.6], "RPBE": [-15.0, -12.9, -11.4], "range": [10.5, 8.6, 7.3], "range_without_RPBE": [1.0, 0.8, 0.7]}}}, "in_rev-vdW-DF2": {"apart": {"CH3OH*": "O to 1 Rh", "CH3O*": "O to 3 Rh", "H*": "H to 3 Rh"}, "along_the_path": {"before": {"eV_against_the_top_on_the_structures_mesh": -1.04, "parting_O5–H6_Å": 0.98, "bonded": "O to 1 Rh"}, "top": {"eV_against_the_top_on_the_structures_mesh": 0.0, "parting_O5–H6_Å": 1.53, "bonded": "O to 1 Rh; H to 1 Rh"}, "after": {"eV_against_the_top_on_the_structures_mesh": -0.4, "parting_O5–H6_Å": 3.36, "bonded": "O to 1 Rh; H to 3 Rh"}}, "at_the_top": {"bonds_to_the_slab_Å": {"O5–Rh(s)": [2.05], "H6–Rh(s)": [1.78]}, "own_bonds_Å": {"C1–H2": 1.1, "C1–H3": 1.1, "C1–H4": 1.1, "C1–O5": 1.42}, "bader_charge_e": -0.24, "bader_charges_e": {"C1": 0.48, "H2": 0.02, "H3": 0.03, "H4": 0.02, "O5": -0.91, "H6": 0.13}, "work_function_eV": {"the_layer_alone": 5.45, "with_it": 5.3}, "wavenumbers_cm-1": "844i 99 116 149 213 221 377 558 914 995 1107 1109 1396 1412 1422 2903 2968 2983", "to_the_nearest_spectators_Å": ["H4–Cl(l) 2.78", "H2–Cl(l) 2.83", "H4–Cl(l) 2.89"], "structure_Å": "C1 0.00 0.00 3.04; H2 0.31 1.05 2.99; H3 -0.51 -0.18 4.00; H4 0.90 -0.64 2.98; O5 -0.93 -0.31 2.01; H6 -0.62 -1.59 1.23; Rh(s) -0.72 0.14 0.02; Rh(s) 0.57 -2.21 0.05; Cl(l) 3.38 0.14 1.98; Cl(l) -0.11 3.66 1.98; Cl(l) 1.94 -3.09 1.86"}}, "run_times": ["a search for a fragment's layers with the learned potential PET-MAD (80 atoms): 1,320 s on 16 vCPUs (AMD EPYC).", "anneals by molecular dynamics, and relaxations with a learned potential, and not DFT (70 atoms): 82 s on one shared H100.", "relaxations with a learned potential, and not DFT (70 atoms): 1 s on one shared H100.", "rev-vdW-DF2 relaxation of a slab in our DFT code, 4 runs (70 atoms): 43 to 54 s each on 16 vCPUs (AMD EPYC).", "rev-vdW-DF2 single point on a slab in our DFT code, with a search for lower electronic states, 4 runs (70 to 76 atoms): 23 to 382 s each on 16 vCPUs (AMD EPYC).", "a search for a fragment's poses with the learned potential PET-MAD (70 atoms): 238 s on 16 vCPUs (AMD EPYC).", "a search for a step's saddles with the learned potential PET-MAD, 2 runs (70 to 76 atoms): 718 to 730 s each on 16 vCPUs (AMD EPYC).", "a search for a fragment's poses among spectators with the learned potential PET-MAD (76 atoms): 412 s on 16 vCPUs (AMD EPYC).", "rev-vdW-DF2 search for a saddle and its ends in our DFT code, with the learned potential PET-MAD choosing the steps (76 atoms): 2,823 s on 16 vCPUs (Intel Xeon).", "r²SCAN+rVV10 single point on a slab in our DFT code, with a search for lower electronic states, 2 runs (70 to 76 atoms): 138 to 181 s each on 16 vCPUs (AMD EPYC).", "optB88-vdW single point on a slab in our DFT code, with a search for lower electronic states, 2 runs (70 to 76 atoms): 42 to 178 s each on 16 vCPUs (AMD EPYC, Intel Xeon).", "RPBE single point on a slab in our DFT code, with a search for lower electronic states, 2 runs (70 to 76 atoms): 34 to 149 s each on 16 vCPUs (AMD EPYC, Intel Xeon).", "rev-vdW-DF2 force constants of an adsorbate by finite differences in our DFT code (76 atoms): 431 s on 16 vCPUs (AMD EPYC)."]}